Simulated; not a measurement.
{"formula": "C8H5N5", "space_group": "P-1", "property": "band gap", "method": {"name": "HSE06, without phonons or spin–orbit coupling, but for the values that name the coupling", "program": "dft", "known_error": "In our tests on crystals of molecules or rare-gas atoms, HSE06's gap was 2 to 4.6 eV narrower than our G₀W₀'s and 3.8 narrower than one measured band gap, though 0.3 above one edge of absorption."}, "notes": ["HSE06's band edges were sought on its k-mesh, at points where the ground state's bands lie at or near their edges, and where its own levels pointed to a narrower gap. So a place that symmetry doesn't fix is usually taken from those bands, and is only rough.", "Coordinates of k are in the reciprocal axes of the conventional cell."], "structure": {"cell": {"a": 6.444, "b": 6.449, "c": 10.089, "alpha": 79.81, "beta": 83.67, "gamma": 75.56}, "sites": [["C", "2i", 0.016, 0.1632, 0.1388], ["C", "2i", 0.0335, 0.7194, 0.7382], ["C", "2i", 0.1088, 0.7161, 0.9731], ["C", "2i", 0.207, 0.6204, 0.3767], ["C", "2i", 0.3597, 0.8298, 0.6146], ["C", "2i", 0.3727, 0.2952, 0.7832], ["C", "2i", 0.4101, 0.489, 0.7086], ["C", "2i", 0.403, 0.468, 0.3606], ["H", "2i", 0.0071, 0.4374, 0.2367], ["H", "2i", 0.0186, 0.9971, 0.8357], ["H", "2i", 0.061, 0.184, 0.3441], ["H", "2i", 0.1869, 0.1422, 0.1068], ["H", "2i", 0.2766, 0.9964, 0.5848], ["N", "2i", 0.0479, 0.7478, 0.3916], ["N", "2i", 0.2111, 0.6173, 0.0602], ["N", "2i", 0.2597, 0.6823, 0.6902], ["N", "2i", 0.3481, 0.1319, 0.8436], ["N", "2i", 0.4369, 0.2554, 0.4181]], "relaxed_in": "r²SCAN+rVV10", "starting_structure": "a measured one from the Crystallography Open Database"}, "values": {"band_gap_eV": 4.36, "gap_type": "indirect, but nearly direct", "valence_top_at": "Γ", "conduction_bottom_at": "near k = (0.06, 0.11, −0.17)", "least_direct_gap_eV": 4.38, "least_direct_gap_at": "near k = (0.02, 0.05, −0.06)", "band_gap_with_spin_orbit_eV": 4.36}, "ground_state": {"method": "r²SCAN+rVV10", "program": "dft", "energy_above_hull_meV_per_atom": 326, "band_gap_eV": 3.55, "magnetic_order": "none"}, "notes_on_the_results": {"notes": ["At their nearest, the two edges' k-points lie 0.17 Å⁻¹ apart.", "Spin–orbit coupling doesn't change the gap in r²SCAN on this structure, and so is taken not to change HSE06's.", "The remaining notes are on the crystal's structure and ground state.", "Its volume ends 7% smaller than in the measured structure from which it began. The calculation leaves out thermal and zero-point expansion."]}, "run_times": {"this_property": ["HSE06 single point with band energies (36 atoms, 18 k-points, bands at 8 k-points): 15 s on 16 vCPUs (AMD EPYC).", "r²SCAN single point, 2 runs (36 atoms): 6 s (24 k-points) and 17 s (108 k-points) on 16 vCPUs (AMD EPYC).", "r²SCAN single point with band energies, 3 runs (36 atoms, 24 k-points): from 7 s (bands at 31 k-points) to 40 s (bands at 77 k-points) on 16 vCPUs, summing to 54 s.", "r²SCAN+SOC single point with band energies (36 atoms, 24 k-points, with a search for the band edges over many further k-points): 17 s on 16 vCPUs (Intel Xeon).", "Together these used 29 vCPU-minutes.", "Of these, the runs added for a study of the band edges with spin–orbit coupling (methods run: r²SCAN, r²SCAN+SOC) used 25 vCPU-minutes.", "A calculation may also rest on runs that weren't added for it."]}}